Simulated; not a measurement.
{"formula": "Ag2CdSiTe4", "space_group": "I-42m", "property": "dielectric response", "method": {"name": "r²SCAN perturbation theory for the field, and r²SCAN+rVV10 finite displacements for the vibrations, at 0 K", "program": "dft"}, "notes": ["In our tests on crystals that have gaps under 1.5 eV and no Pb or Bi, the electronic permittivity was up to 40% off.", "The indices and the reflectance, at normal incidence, hold well below the gap and above the vibrations, and the polarisability is by Clausius and Mossotti's relation. A single permittivity is a mean over directions, and the single index and the reflectance follow from the mean electronic permittivity. The principal indices are listed lowest first, and the birefringence is their spread.", "Tensors have x along a and y in the plane of a and b, and a Born tensor is that of the atom at its site's listed position, with a row for each direction of the field.", "The listed frequencies are harmonic, at Γ and transverse, with each degenerate set given once. Stability away from Γ wasn't calculated.", "The static permittivity is for a cell that keeps its shape, so it leaves out any part from a piezoelectric strain.", "The values leave out spin–orbit coupling.", "The remaining notes are on the crystal's structure and ground state.", "r²SCAN+rVV10 puts Cu's and Ag's filled d levels too high, so such a compound's gap is typically 0.6 to 1.1 eV too narrow, and can close.", "With spin–orbit coupling a gap in r²SCAN+rVV10 is usually too narrow, so it needn't be nearer the real one than the gap without."], "caution": "Some of these results are doubtful; see the notes after them.", "values": {"static_permittivity": 11.7, "electronic_permittivity": 9.36, "ionic_permittivity": 2.35, "refractive_index": 3.06, "principal_refractive_indices": [3.043, 3.043, 3.091], "birefringence": 0.048, "reflectance_below_the_gap": 0.257, "electronic_polarisability_Å3_per_formula_unit": 43.5, "static_permittivity_tensor": [[12.1, 0, 0], [0, 12.1, 0], [0, 0, 11.0]], "electronic_permittivity_tensor": [[9.26, 0, 0], [0, 9.26, 0], [0, 0, 9.55]], "born_charges_e": [{"site": "Ag", "mean": 1.11, "tensor": [[1.08, -0.14, 0], [0.14, 1.08, 0], [0, 0, 1.17]]}, {"site": "Cd", "mean": 2.41, "tensor": [[2.79, 0, 0], [0, 2.79, 0], [0, 0, 1.63]]}, {"site": "Si", "mean": 2.37, "tensor": [[2.41, 0, 0], [0, 2.41, 0], [0, 0, 2.3]]}, {"site": "Te", "mean": -1.75, "tensor": [[-1.84, -0.79, 0.19], [-0.79, -1.84, 0.19], [0.2, 0.2, -1.57]]}], "infrared_active_frequencies_cm-1": [25, 58, 60, 114, 115, 140, 141, 146, 324, 352], "permittivity_that_each_adds": [0.07, 0.18, 0.05, 0.22, 0.87, 0.19, 0.23, 0.08, 0.34, 0.13], "other_optical_frequencies_cm-1": [35, 122, 125, 150, 158], "highest_polar_longitudinal_frequency_cm-1": 359}, "structure": {"cell": {"a": 6.269, "c": 12.613}, "sites": [["Ag", "4d", 0, 0.5, 0.25], ["Cd", "2a", 0, 0, 0], ["Si", "2b", 0, 0, 0.5], ["Te", "8i", 0.2276, 0.2276, 0.3785]], "relaxed_in": "r²SCAN+rVV10", "starting_structure": "a calculated one, made by putting other elements into a structure from the Materials Project or the Crystallography Open Database and relaxing it with the learned potential PET-OMat"}, "ground_state": {"method": "r²SCAN+rVV10", "program": "dft", "energy_above_hull_meV_per_atom": 13, "magnetic_order": "none"}, "notes_on_the_results": {"notes": ["The least direct gap is only 0.66 eV in r²SCAN, whose gaps are usually too narrow, so the electronic permittivity and the figures that follow from it may be too large. In our tests r²SCAN's ε∞ was 7% above measurement in GaAs, but 29% in Cu₂O, whose band edge has d states.", "Of the 2.35 that the ions add to the mean permittivity, 0.87 comes from the vibration at 115 cm⁻¹ (kinetic energy 36% Ag, 34% Cd and 28% Te), 0.34 from that at 324 cm⁻¹ (89% Si and 11% Te) and 0.23 from that at 141 cm⁻¹ (63% Te and 36% Ag). The lowest vibration that adds 0.1 or more is at 58 cm⁻¹ (57% Ag and 38% Te), and adds 0.18. The polar vibrations' mean frequency, weighted by what each adds and taken over inverse squares, is 113 cm⁻¹. That leaves out those under 58 cm⁻¹, which together add only 0.07.", "The lowest optical vibration's kinetic energy is 42% Te, 29% Ag and 28% Cd, and the highest one's 89% Si and 10% Te."], "on_the_method": {"known_error": "In our tests against measurements, in r²SCAN, electronic permittivities over 5, in transition metals' compounds, were typically 16% too high (12 crystals), and static ones under 20 in those compounds were 13% off (10, mostly measured at room temperature)."}}, "run_times": {"this_property": ["r²SCAN+rVV10 finite-difference Γ-point phonons with their ground state (8 atoms, 147 k-points): 67 s on 16 vCPUs (AMD EPYC).", "r²SCAN DFPT permittivity and Born charges with their ground state (8 atoms, 147 k-points, 147-point k-mesh for the density and further k-points of its own for the field's response): 47 s on 16 vCPUs (AMD EPYC).", "Together these used 30 vCPU-minutes."]}}